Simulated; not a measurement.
{"formula": "VCr2Mn", "space_group": "I4/mmm", "property": "magnetic ordering temperature, exchange couplings and magnons", "method": {"name": "r²SCAN linear response, with a classical Monte Carlo", "program": "The DFT code and UppASD 6.0.2"}, "notes": ["The spins are turned slightly, with all the electrons free to relax, and the energy is mapped on E = −Σ J e·e over pairs of unit vectors, so a positive J favours parallel spins.", "The Curie–Weiss temperature is much rougher than an ordering temperature, and can have the wrong sign where couplings compete.", "A coupling's neighbours are the number of such pairs that an atom of its first site has, on average.", "An element's sites are numbered as they come in the structure.", "The remaining notes are on the crystal's structure and ground state.", "r²SCAN puts the magnetic metals Cr, Fe and Co too low in energy beside many of their compounds, so one that has been made can seem unstable, most of all where that element is among its competing phases.", "r²SCAN can give a metal moments that are too large, or that the real one lacks, and can choose the wrong order.", "r²SCAN's large moments on Cr made several metals' volumes over 5% too large in our tests."], "caution": "Some of these results are doubtful; see the notes after them.", "structure": {"cell": {"a": 4.224, "c": 11.844}, "sites": [["V", "4e", 0, 0, 0.1259], ["Cr", "4c", 0, 0.5, 0], ["Cr", "4e", 0, 0, 0.378], ["Mn", "4d", 0, 0.5, 0.25]], "relaxed_in": "r²SCAN", "starting_structure": "a calculated one from the Alexandria database"}, "values": {"curie_temperature_K": 3140, "mean_field_temperature_K": 4200, "curie_weiss_temperature_K": -6730, "model_keeps_the_order": true, "magnon_bandwidth_meV": 968, "mean_spins_with_what_they_induce_μB": {"V": 2.23, "Cr1": 2.41, "Cr2": 2.94, "Mn": 2.89}, "chief_couplings": [{"pair": "Cr1–Cr2", "distance_Å": 2.56, "neighbours": 4, "spins": "opposed", "J_meV": -188.4}, {"pair": "V–Mn", "distance_Å": 2.57, "neighbours": 4, "spins": "opposed", "J_meV": -160.2}, {"pair": "V–Cr1", "distance_Å": 2.59, "neighbours": 4, "spins": "opposed", "J_meV": -152.1}, {"pair": "Cr2–Mn", "distance_Å": 2.6, "neighbours": 4, "spins": "opposed", "J_meV": -131.1}, {"pair": "Cr2–Cr2", "distance_Å": 2.89, "neighbours": 1, "spins": "parallel", "J_meV": -5.3}, {"pair": "Cr1–Mn", "distance_Å": 2.96, "neighbours": 2, "spins": "parallel", "J_meV": -22.3}, {"pair": "Cr1–Mn", "distance_Å": 4.21, "neighbours": 8, "spins": "parallel", "J_meV": -11.0}, {"pair": "V–Cr2", "distance_Å": 2.99, "neighbours": 5, "spins": "parallel", "J_meV": -31.0}, {"pair": "Mn–Mn", "distance_Å": 2.99, "neighbours": 4, "spins": "parallel", "J_meV": -35.9}]}, "ground_state": {"method": "r²SCAN", "program": "dft", "energy_above_hull_meV_per_atom": 23, "magnetic_order": "ferrimagnetic"}, "notes_on_the_results": {"notes": ["Its ordering temperature is far above any that has been measured, so it is probably much too high.", "In this calculation it is a metal.", "All of one atom's couplings add up to: V +1080, Cr1 +1120, Cr2 +1150, Mn +972 meV. In such a sum each counts as positive where it favours this order. The model fades them out between 12 and 24 Å, and each sum is of the faded ones, though the chief couplings are given whole. In the model, parallel spins lie 1420 meV per spin above this order, with the structure held.", "In the model this order is stable against every small turn, so no spiral, canting or other order lies lower.", "The magnons are from linear spin-wave theory without anisotropy, and long waves travel at 240 km/s. The higher magnons would be broadened by the electrons' spin flips.", "The response is on a k-mesh of 864 points, with a smearing of 0.1 eV.", "A metal's distant couplings converge slowly. In our test on 142 metals of up to 16 atoms, by the force theorem, a k-mesh 1.5 times as fine, with the couplings faded out by 36 Å, changed the mean-field temperature by a median 1%. It changed those stiffnesses and magnon speeds that we would give as values by a median 3%, and one in ten by over 14%, and it reversed the order's stability against small turns in 9 of the metals."]}, "run_times": {"this_property": ["r²SCAN single point (8 atoms, 147 k-points, spin-polarised, light settings): 8 s on 4 vCPUs (Intel Xeon).", "r²SCAN single point with exchange couplings (8 atoms, 864 k-points, spin-polarised): 13 min on 4 vCPUs (Intel Xeon).", "UppASD, classical Heisenberg Monte Carlo temperature scan with the model's ground state and spin waves (8 spins and 17,464 couplings per cell, supercells of some thousands of spins): 23 min on 4 vCPUs (Intel Xeon).", "Together these used 2.4 vCPU-hours."]}}